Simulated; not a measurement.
{"material": "amorphous Zr₆₂Ti₃₈ oxide", "family": "optical oxide films and glasses", "design": {"base": "Zr", "second": "Ti", "second_percent": 38, "third": null, "third_percent": 0, "fourth": null, "fourth_percent": 0}, "nominal_atomic_percent": {"O": 66.67, "Ti": 12.67, "Zr": 20.67}, "method": "One cell of this glass, which learned potentials quenched from the melt and DFT then relaxed. One cell's values scatter about the glass's. Springs kept the hot anions from pairing. So fast a quench leaves more disorder than a real glass has, and the composition may really crystallise or unmix. VASP then calculated the cells in r²SCAN+rVV10 at one k-point, without spin. A learned potential proposes how the ions follow a strain or a field, and directions in which it slides are pinned. That can leave one cell's modulus a fifth too high. The moduli are Voigt's averages, an upper bound. Neighbours are counted within 1.32 times the cation's usual distance to its three nearest anions, and their means are over the cations. The mean bond length averages each kind of bond's median. The formation energy is from the elements' crystals and molecules, with no correction. The electrons' responses are plain r²SCAN's. The spectrum is of independent electrons on a finer mesh, with the empty bands raised by HSE06's shift. Tauc's line is fitted where α is 30,000 to 200,000 per cm, and no gap is given where it ends well below the cells' lowest transitions. The index is at 633 nm, from ε∞ in a finite field, with that spectrum's dispersion.", "check_against_measurements": {"summary": "Against measurements on dense films and bulk glasses of oxides and oxynitrides, this method's mean error, and its root-mean-square error in a change, were: density 1% low and 5% (45 cases); Young's modulus 18% low and 21% (29 cases); index 1% high and 3% (34 cases); dielectric constant κ 3% low and 37% (76 cases); Tauc gap 13% low and 23% (31 cases, and 1 with no value). Over amorphous materials of all sorts, they were 1% high and 2% for 50 bond lengths, and 1% high and 13% for 53 coordination numbers. No formation energy or thermal conductivity was compared.", "properties": {"density": {"bar": "met", "least_change_taken_as_resolved": "12%"}, "Young's modulus": {"bar": "missed, with an error in a change of 21% (23% among films), against a bar of 11% and 64% for predicting no change", "least_change_taken_as_resolved": "26%"}, "refractive index": {"bar": "missed, with an error in a change of 4.1% among films, against a bar of 3.5% and 19% for predicting no change", "least_change_taken_as_resolved": "7%"}, "dielectric constant κ": {"bar": "missed, with an error in a change of 37% (45% among films), against a bar of 15% and 90% for predicting no change", "least_change_taken_as_resolved": "57%"}, "Tauc gap": {"bar": "missed, with an error in a change of 23%, against a bar of 9% and 39% for predicting no change", "least_change_taken_as_resolved": "26%"}, "mean bond length": {"bar": "missed, with an error in a change of 2.7% among films, against a bar of 2% and 22% for predicting no change", "least_change_taken_as_resolved": "4%"}, "mean coordination number": {"bar": "missed, with an error in a change of 13% (15% among films), against a bar of 10% and 69% for predicting no change", "least_change_taken_as_resolved": "17%"}}}, "known_limit": "In the comparison with measurements, five of nine films with much La or Zr had a calculated κ of 1.6 to 1.8 times the measured one, though two of LaLuO₃ had a third too little. So a rise in κ that comes from adding either may not be real.", "atoms_in_the_cell": {"O": 68, "Ti": 13, "Zr": 21}, "density_g_per_cm3": 4.851, "youngs_modulus_gpa": 116.607, "mean_coordination": 6.059, "mean_bond_length_angstrom": 2.062, "formation_energy_ev_per_atom": -3.509, "static_dielectric_constant": 23.173, "refractive_index": 2.244, "tauc_gap_ev": 4.491, "bulk_modulus_gpa": 120.035, "shear_modulus_gpa": 43.572, "electronic_dielectric_constant": 4.82, "hse06_gap_between_levels_at_gamma_ev": 4.438, "failures": [], "structure_from_the_learned_potential": {"cubic_cell_side_angstrom": 10.743, "positions_angstrom": {"O": [[3.403, 6.808, 9.11], [7.383, 3.643, 0.027], [3.635, 10.71, 7.801], [2.735, 2.049, 5.951], [5.631, 3.377, 8.031], [7.361, 5.387, 5.146], [1.79, 5.877, 2.614], [3.16, 8.565, 6.451], [9.065, 6.81, 6.91], [9.138, 1.987, 1.443], [2.213, 10.54, 3.155], [0.253, 4.832, 5.727], [5.772, 6.208, 10.058], [2.908, 7.553, 0.736], [4.33, 1.36, 9.887], [0.936, 5.495, 8.436], [0.145, 2.795, 10.332], [3.375, 5.196, 6.787], [4.394, 6.098, 4.073], [1.033, 8.039, 8.144], [7.609, 1.694, 3.553], [10.476, 5.833, 0.273], [9.109, 4.134, 3.724], [9.182, 4.607, 9.183], [1.21, 10.234, 5.982], [4.36, 0.141, 4.903], [0.316, 8.246, 0.242], [2.074, 4.804, 10.587], [6.434, 10.173, 3.022], [5.249, 3.563, 5.399], [6.696, 0.515, 5.858], [0.23, 3.774, 2.282], [8.439, 7.696, 9.865], [7.208, 9.029, 7.13], [3.504, 8.31, 3.314], [4.051, 4.918, 1.829], [0.66, 8.714, 2.918], [8.931, 8.903, 5.114], [6.116, 6.182, 7.126], [2.625, 9.442, 9.71], [4.858, 1.945, 3.045], [6.15, 0.237, 8.658], [0.886, 0.39, 8.303], [0.853, 1.897, 4.241], [5.074, 8.567, 8.42], [2.634, 2.947, 8.651], [9.487, 10.704, 3.184], [4.996, 3.251, 0.292], [9.135, 10.327, 8.16], [8.461, 1.998, 9.076], [3.813, 10.466, 0.913], [5.77, 9.143, 10.601], [8.526, 10.474, 10.551], [5.259, 7.165, 1.645], [2.911, 3.668, 3.721], [0.584, 0.178, 0.5], [1.02, 7.262, 5.087], [6.376, 4.533, 2.87], [2.715, 2.015, 1.684], [0.151, 2.888, 7.701], [9.598, 6.697, 3.442], [6.347, 1.095, 0.802], [5.532, 8.32, 5.421], [8.664, 8.702, 1.791], [7.978, 3.443, 6.664], [8.151, 5.708, 1.364], [7.215, 7.326, 3.712], [9.595, 1.384, 5.684]], "Ti": [[9.647, 8.796, 3.328], [4.721, 7.556, 10.402], [4.635, 4.383, 3.746], [1.989, 9.666, 7.917], [7.953, 5.517, 3.318], [3.413, 6.658, 2.368], [4.456, 1.504, 1.071], [6.087, 0.946, 4.084], [1.218, 3.818, 9.188], [4.371, 10.302, 9.649], [9.134, 3.324, 8.017], [6.519, 4.425, 6.483], [9.372, 7.343, 0.551]], "Zr": [[5.181, 9.994, 6.673], [5.583, 8.357, 3.342], [9.734, 2.128, 3.443], [2.15, 3.91, 1.64], [7.472, 7.352, 5.849], [2.934, 1.511, 3.898], [1.825, 9.651, 1.223], [10.163, 0.755, 9.746], [9.346, 4.023, 0.441], [3.789, 3.335, 7.109], [7.399, 9.317, 9.171], [2.027, 8.956, 4.617], [6.028, 4.925, 0.856], [6.309, 2.19, 9.671], [8.001, 0.215, 1.686], [8.561, 10.504, 6.285], [4.202, 6.957, 7.267], [0.236, 5.33, 3.862], [1.463, 6.852, 9.982], [0.218, 6.541, 6.828], [0.799, 1.481, 6.329]]}}, "structure_relaxed_by_dft": {"cubic_cell_side_angstrom": 10.747, "positions_angstrom": {"O": [[3.39, 6.812, 9.086], [7.387, 3.63, 0.029], [3.637, 10.697, 7.804], [2.73, 2.061, 5.954], [5.663, 3.34, 8.02], [7.3, 5.417, 5.119], [1.811, 5.877, 2.614], [3.133, 8.549, 6.443], [9.075, 6.778, 6.89], [9.134, 2.004, 1.474], [2.238, 10.528, 3.146], [0.269, 4.823, 5.731], [5.755, 6.204, 10.049], [2.924, 7.546, 0.732], [4.342, 1.368, 9.875], [0.935, 5.475, 8.452], [0.128, 2.79, 10.347], [3.397, 5.182, 6.807], [4.404, 6.072, 4.078], [1.021, 8.034, 8.159], [7.607, 1.722, 3.582], [10.463, 5.827, 0.281], [9.107, 4.179, 3.743], [9.181, 4.595, 9.183], [1.214, 10.235, 5.979], [4.368, 0.154, 4.916], [0.328, 8.223, 0.271], [2.065, 4.802, 10.605], [6.44, 10.199, 3.051], [5.254, 3.534, 5.397], [6.701, 0.528, 5.881], [0.225, 3.777, 2.304], [8.438, 7.7, 9.906], [7.215, 9.036, 7.145], [3.504, 8.29, 3.325], [4.062, 4.914, 1.824], [0.64, 8.745, 2.92], [8.923, 8.911, 5.127], [6.133, 6.174, 7.147], [2.633, 9.43, 9.712], [4.859, 1.957, 3.047], [6.149, 0.22, 8.659], [0.893, 0.369, 8.298], [0.852, 1.882, 4.246], [5.06, 8.549, 8.414], [2.643, 2.938, 8.658], [9.474, 10.729, 3.219], [4.998, 3.245, 0.289], [9.146, 10.313, 8.168], [8.446, 2.001, 9.026], [3.816, 10.49, 0.893], [5.766, 9.144, 10.589], [8.528, 10.512, 10.554], [5.276, 7.174, 1.663], [2.919, 3.662, 3.719], [0.587, 0.162, 0.471], [0.971, 7.26, 5.069], [6.385, 4.519, 2.855], [2.725, 2.015, 1.697], [0.159, 2.856, 7.737], [9.594, 6.717, 3.369], [6.351, 1.092, 0.803], [5.517, 8.302, 5.446], [8.665, 8.752, 1.785], [8.016, 3.509, 6.611], [8.12, 5.718, 1.354], [7.233, 7.367, 3.717], [9.598, 1.406, 5.718]], "Ti": [[9.631, 8.826, 3.337], [4.705, 7.563, 10.358], [4.657, 4.358, 3.741], [1.988, 9.649, 7.907], [7.944, 5.543, 3.319], [3.45, 6.65, 2.365], [4.461, 1.541, 1.058], [6.085, 0.981, 4.104], [1.225, 3.806, 9.208], [4.37, 10.308, 9.668], [9.144, 3.332, 7.988], [6.522, 4.434, 6.479], [9.376, 7.336, 0.589]], "Zr": [[5.196, 10.002, 6.686], [5.585, 8.378, 3.355], [9.727, 2.159, 3.472], [2.142, 3.91, 1.665], [7.481, 7.362, 5.862], [2.929, 1.5, 3.901], [1.828, 9.646, 1.204], [10.165, 0.767, 9.722], [9.341, 4.021, 0.448], [3.806, 3.311, 7.124], [7.428, 9.329, 9.189], [2.016, 8.952, 4.609], [6.042, 4.936, 0.849], [6.328, 2.179, 9.659], [7.997, 0.23, 1.701], [8.564, 10.523, 6.291], [4.219, 6.963, 7.234], [0.24, 5.371, 3.861], [1.47, 6.839, 9.991], [0.233, 6.521, 6.839], [0.805, 1.479, 6.339]]}}, "run_times": ["melt and quench on the learned potential PET-MAD-S 1.6 (with VASP's single points, to correct its pressure), 4 runs (99 to 102 atoms): 5,286 to 8,574 s each on 4 vCPUs (AMD EPYC).", "r²SCAN+rVV10 relaxation in VASP, 6 runs (99 to 102 atoms): 542 to 1,895 s each on 16 vCPUs (AMD EPYC, Intel Xeon).", "r²SCAN response to a field in VASP, 4 runs (102 atoms): 1,405 to 2,156 s each on 16 vCPUs (AMD EPYC, Intel Xeon).", "r²SCAN+rVV10 force constants in VASP, 4 runs (102 atoms): 438 to 1,216 s each on 16 vCPUs (AMD EPYC, Intel Xeon).", "r²SCAN+rVV10 elastic constants in VASP, 6 runs (99 to 102 atoms): 821 to 1,682 s each on 16 vCPUs (AMD EPYC, Intel Xeon).", "HSE06 levels in VASP, 4 runs (102 atoms): 192 to 439 s each on 16 vCPUs (AMD EPYC, Intel Xeon).", "r²SCAN optical spectrum in VASP, 4 runs (102 atoms): 630 to 1,370 s each on 16 vCPUs (AMD EPYC).", "melt and quench on the learned potential PET-MAD-S 1.6, 2 runs (102 atoms): 7,143 to 7,665 s each on 4 vCPUs (AMD EPYC)."]}